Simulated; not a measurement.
{"formula": "Zn", "space_group": "P6_3/mmc", "property": "the elastic constants, and the bulk, shear and Young's moduli", "method": {"name": "small strains, starting from the crystal as relaxed in OFR2", "program": "VASP 6.6.1", "run_in": "OFR2", "as_run": ["VASP strained the relaxed crystal, in OFR2."], "by_quantity": ["bulk modulus: OFR2, Hill's mean"], "in_general": "The cell is strained slightly along each independent direction, its atoms are relaxed, and the elastic constants are read from the stresses, in the ground state's own method and magnetic order. The moduli are Hill's means for a dense polycrystal at 0 K. They say how a perfect crystal gives at first, and nothing of when it yields or breaks. Our DFT code, VASP or ABINIT gives the forces and stresses, and our own scripts fit the constants to them. Outside our DFT code they also relax the atoms, and they correct VASP's stress for its cutoff."}, "notes": ["VASP strained the relaxed crystal, in OFR2."], "caution": "Some of these results are doubtful; see the notes after them.", "values": {"bulk_modulus_in_GPa": 79, "shear_modulus_in_GPa": 43, "Young's_modulus_in_GPa": 108}, "structure": {"cell": {"a": 2.579, "c": 4.935}, "sites": [["Zn", "2c", "1/3", "2/3", 0.25]], "relaxed_in": "OFR2", "starting_structure": "a measured one from the Crystallography Open Database"}, "notes_on_the_results": {"notes": ["Elastic constants in GPa (atoms relaxed under strains of about 2%, x along a and y in the plane of a and b): C₁₁ = 216, C₁₂ = 60.6, C₁₃ = 62.8, C₃₃ = 61.6, C₄₄ = 36.2.", "A polycrystal, by Hill's mean: bulk modulus 78.9 GPa, shear modulus 42.7 GPa, Young's modulus 108 GPa, Poisson's ratio 0.27. The crystal is so anisotropic that the mean is only a rough guide, since Reuss's and Voigt's bounds put the bulk modulus between 61.5 and 96.3 GPa and the shear modulus between 34.7 and 50.6 GPa."]}, "run_times": {"this_calculation": ["The learned potential PET-OMat, finite-difference Hessian to precondition DFT's relaxation, 4 runs (2 atoms): 1 to 8 s each on 4 vCPUs (Intel Xeon), summing to 18 s.", "VASP, OFR2 relaxation in a fixed cell for the elastic constants, 2 runs (2 atoms, 17,408 k-points, 1 step): 94 s to 2.1 min each on 16 vCPUs (AMD EPYC).", "VASP, OFR2 relaxation in a fixed cell for the elastic constants, 2 runs (2 atoms, 17,408 k-points, 2 steps): 6.3 to 6.4 min each on 32 vCPUs (AMD EPYC).", "Together these used 7.8 vCPU-hours."]}}